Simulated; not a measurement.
{"formula": "GaAs", "space_group": "F-43m", "property": "a dopant's or impurity's charge states, levels and formation energy", "of": {"defect": "Mn on Ga's site"}, "series": ["Guests on Ga's site in GaAs (F-43m)", "Mn on Ga's site in different crystals"], "results": {"r²SCAN": {"method": {"name": "r²SCAN supercell at one k-point, searched from several starting structures in PBEsol, corrected for its size, and set against HSE06's band edges, with the energies of the states that are stable or nearly so from a larger supercell of 128 atoms at four k-points", "program": "VASP 6.6.1 for the supercells and the alignment of the band edges, and our DFT code for the host's permittivities, gap in HSE06 and competing phases, with our own scripts for the search, the relaxations and the size correction", "known_error": "As it's run here, against 45 measured levels of 3d metals on a site (19 in Si or Ge), this method was 0.21 eV off on average, or 17% of the gap (101% at worst), and mostly too high, where guessing mid-gap is 24% off. Any that it didn't find in the gap (8) count as at its edge. That missed our pass mark, since it often mistook the change from one guest to another. As it's run here, 30 levels of 3d metals were 0.19 eV from measured ones on average, or 22% of their mean depth, and mostly too high. Any that it didn't find in the gap (1) count as at its edge. The tests of the method as it's run here weren't blind: the calculation, and our rules for which values count, were refined after results on those cases had been seen, though nothing was fitted to them. With earlier builds and no larger supercell, a blind test passed our mark on 28 levels of Ti to Cu, nearly all in tetrahedral semiconductors, whose depths were 0.18 eV from measured ones on average (21% of the mean depth), though both in gaps of over 3.5 eV were 0.8 eV too high. Formation energies were checked only for 8 interstitial 3d metals in Si, and were 0.43 eV (16%) from measured ones on average, and mostly too low.", "formation_energies": "They are VASP's, all shifted by under 0.01 eV, which is our DFT code's difference from it on single points at a charge of −1, each with its own elements. That is because VASP's PAW files here are lighter."}, "values": {"host_band_gap_in_HSE06_eV": 1.36, "stable_charges": [0, -1], "further_charges_may_be_stable": true, "transition_levels": [{"charges": "0/-1", "above_valence_band_eV": 0.24, "below_conduction_band_eV": 1.11}], "formation_energy_with_fermi_level_at_valence_band_top_eV": {"0": 1.04, "-1": 1.28}, "formation_energy_with_fermi_level_in_mid_gap_eV": 0.61, "growth_for_these_energies": {"favours_the_defect": "most", "chemical_potentials_from_elements_at_0_K_eV": {"Mn": -0.51, "Ga": -0.39}, "in_equilibrium_with": ["solid MnAs from the Materials Project"]}, "unpaired_electrons": {"0": 4, "-1": 5}}, "bader_charges": {"method": "Bader's partition of r²SCAN's density in our DFT code, on VASP's structures and spins, in units of e. They are usually much smaller than formal charges.", "by_the_cell's_charge": {"0": {"guest": 0.93, "atom_that_it_replaces": 0.77, "nearest_neighbours": [{"element": "As", "count": 4, "mean_charge": -0.83, "in_the_perfect_crystal": -0.77}]}, "−1": {"guest": 0.93, "atom_that_it_replaces": 0.77, "nearest_neighbours": [{"element": "As", "count": 4, "mean_charge": -0.88, "in_the_perfect_crystal": -0.77}]}}}, "second_code": {"method": "Our DFT code repeated the stable states in r²SCAN as single points on VASP's structures and spins, with its own PAW files and its own energies of the elements. It then searched each for a lower electronic state, with the spin free and the atoms held. The structures, the band edges, any change in a larger supercell and any hydrogen-like estimate are taken from the first calculation, so those aren't checked.", "levels_above_valence_band": {"(0/−1)": {"VASP_eV": 0.24, "dft_eV": 0.24, "difference_as_percent_of_the_gap": -0.4}}, "formation_energy_from_the_elements_in_mid_gap": {"VASP_eV": 0.48, "dft_eV": 0.48, "difference_as_percent": -0.8}, "search_by_charge": {"0": "It found no state more than 0.05 eV lower.", "−1": "It found no state more than 0.05 eV lower."}}}, "HSE06": {"method": {"name": "HSE06 supercell at one k-point, with the atoms relaxed from where r²SCAN left them after a search in PBEsol, and corrected for its size, with r²SCAN's changes of energy in a larger supercell of 128 atoms at four k-points", "program": "Our DFT code, after the semilocal runs in VASP 6.6.1, with our own scripts for the search, the relaxations and the size correction", "known_error": "As it's run here, against 45 measured levels of 3d metals on a site (19 in Si or Ge), this method was 0.18 eV off on average, or 16% of the gap (101% at worst), where guessing mid-gap is 24% off. Any that it didn't find in the gap (7) count as at its edge. That missed our pass mark, since it often mistook the change from one guest to another. As it's run here, 30 levels of 3d metals were 0.18 eV from measured ones on average, or 21% of their mean depth. Any that it didn't find in the gap (5) count as at its edge. The tests of the method as it's run here weren't blind: the calculation, and our rules for which values count, were refined after results on those cases had been seen, though nothing was fitted to them."}, "values": {"host_band_gap_eV": 1.36, "stable_charges": [0, -1], "transition_levels": [{"charges": "0/-1", "above_valence_band_eV": 0.22, "below_conduction_band_eV": 1.14, "doubt": "Its hole may be widely spread, which in so small a cell makes it too deep"}]}}, "DD-RSH-CAM": {"method": {"name": "DD-RSH-CAM supercell at one k-point, with the atoms relaxed from where r²SCAN left them after a search in PBEsol, and corrected for its size, with r²SCAN's changes of energy in a larger supercell of 128 atoms at four k-points", "program": "Our DFT code, after the semilocal runs in VASP 6.6.1, with our own scripts for the search, the relaxations and the size correction", "known_error": "As it's run here, against 42 measured levels of 3d metals on a site (19 in Si or Ge), this method was 0.23 eV off on average, or 19% of the gap (89% at worst), where guessing mid-gap is 24% off. Any that it didn't find in the gap (7) count as at its edge. That missed our pass mark, since it often mistook the change from one guest to another. It gave no value for 3 more. As it's run here, 27 levels of 3d metals were 0.44 eV from measured ones on average, or 51% of their mean depth. We count that as a miss. Any that it didn't find in the gap (7) count as at its edge. It gave no value for 3 more, which may be the harder ones. The tests of the method as it's run here weren't blind: the calculation, and our rules for which values count, were refined after results on those cases had been seen, though nothing was fitted to them."}, "values": {"host_band_gap_eV": 1.57, "stable_charges": [0, -1], "transition_levels": [{"charges": "0/-1", "above_valence_band_eV": 0.23, "below_conduction_band_eV": 1.34, "doubt": "Its hole may be widely spread, which in so small a cell makes it too deep"}]}}}, "agreement": "The functionals r²SCAN, HSE06 and DD-RSH-CAM agree that this defect can turn negative (an acceptor level), and that it is stable at a charge of 0 and −1. A level counts here however deep it is, and needn't dope the crystal. Further charges may be stable in r²SCAN. The one level that can be compared is (0/−1): r²SCAN, HSE06 and DD-RSH-CAM put it 18%, 16% and 15% of the way up their gaps, and differ by 3% of the gap. These results aren't independent: the hybrids start from r²SCAN's structures and spins, or from each other's, and try no other charge, and r²SCAN takes HSE06's band edges.", "formation_energy_from_the_elements_in_mid_gap": {"about": "The guest comes from its element at 0 K, and any atom that it replaces returns to its own, so no compound limits their chemical potentials. The Fermi level is in the middle of HSE06's gap, and each method has its own lowest charge there. The elements have r²SCAN's structures and magnetic orders in each method, but for weak moments and moves worth under 0.05 eV, and any change that r²SCAN found in a larger supercell is added in each. Unless it's noted otherwise, the r²SCAN and rev-vdW-DF2 values are VASP's, shifted by our DFT code's difference from it on single points in r²SCAN. The HSE06 value comes from the same code and supercells as its levels, with no dispersion forces. The rev-vdW-DF2 value comes from single points in VASP on r²SCAN's structures and spins, at each charge within 0.5 eV of the lowest in r²SCAN. HSE06's and rev-vdW-DF2's formation energies haven't been checked against measurements. HSE06's value rests on elemental Mn, and a hybrid is poorly suited to a magnetic metal.", "r²SCAN": {"program": "VASP, shifted towards our DFT code", "charge": -1, "energy_eV": 0.48}, "HSE06": {"program": "our DFT code", "charge": -1, "energy_eV": 0.04, "by_charge_with_fermi_level_at_valence_band_top_eV": {"0": 0.5, "−1": 0.72}}, "rev-vdW-DF2": {"program": "VASP, shifted towards our DFT code", "charge": -1, "energy_eV": 1.13}, "agreement": {"on_the_sign": "too near zero to tell", "spread_eV": 1.09, "spread_as_percent_of_the_mean_size": 198}}, "explaining_quantities": {"about": "These are for the first supercell, and the charges that came out stable, except those whose energy is only an estimate. Each functional relaxes from the last one's structure, and stops once it's predicted to gain under 8 meV more (16 in r²SCAN, after its first step), so distances may be a few hundredths of an Å off its own minimum, or still the last one's. One k-point can split bonds that should be equal, by as much as 6% for a soft centre in a narrow gap, and so a splitting of that size doesn't show a real distortion. A guest's move off its site may be false too. Orbitals are Kohn–Sham ones at the supercell's one k-point, which misses the band edges, and count from that functional's own valence-band top with no correction for the cell's charge, so they aren't transition levels. The nearest atoms needn't all be bonded.", "host_band_edges_on_r²SCAN's_structure_with_the_mean_potentials_aligned": {"r²SCAN": {"valence_band_top_eV": 0.0, "conduction_band_bottom_eV": 0.93}, "HSE06": {"valence_band_top_eV": -0.17, "conduction_band_bottom_eV": 1.19}}, "host_static_permittivity_in_r²SCAN_principal_values": [13.6, 13.6, 13.6], "r²SCAN": {"moments_and_shares": "within VASP's atomic spheres", "nearest_atoms_of_the_replaced_atom_Å": {"As": [2.45, 2.45, 2.45, 2.45]}, "by_charge": {"0": {"nearest_atoms_Å": {"As": [2.46, 2.47, 2.47, 2.47]}, "guest_off_its_site_Å": 0.06, "largest_move_of_a_host_atom_Å": 0.06, "the_cell's_moment_μB": 4, "moment_on_the_guest_μB": 4.04, "highest_filled_orbital": {"eV": -0.17, "percent_on_the_guest": 23}, "lowest_empty_orbital": {"eV": 0.3, "percent_on_the_guest": 18}}, "-1": {"nearest_atoms_Å": {"As": [2.47, 2.47, 2.48, 2.49]}, "guest_off_its_site_Å": 0.06, "largest_move_of_a_host_atom_Å": 0.05, "the_cell's_moment_μB": 5, "moment_on_the_guest_μB": 4.2, "highest_filled_orbital": {"eV": 0.26, "percent_on_the_guest": 19}, "lowest_empty_orbital": {"eV": 1.86, "percent_on_the_guest": 11}}}}, "HSE06": {"moments_and_shares": "Hirshfeld's and Voronoi's, in our DFT code", "nearest_atoms_of_the_replaced_atom_Å": {"As": [2.45, 2.45, 2.45, 2.45]}, "by_charge": {"0": {"nearest_atoms_Å": {"As": [2.48, 2.48, 2.5, 2.5]}, "guest_off_its_site_Å": 0.05, "largest_move_of_a_host_atom_Å": 0.08, "the_cell's_moment_μB": 4, "moment_on_the_guest_μB": 4.35, "highest_filled_orbital": {"eV": -0.23, "percent_on_the_guest": 2}, "lowest_empty_orbital": {"eV": 0.42, "percent_on_the_guest": 11}}, "-1": {"nearest_atoms_Å": {"As": [2.48, 2.48, 2.49, 2.5]}, "guest_off_its_site_Å": 0.05, "largest_move_of_a_host_atom_Å": 0.06, "the_cell's_moment_μB": 5, "moment_on_the_guest_μB": 4.47, "highest_filled_orbital": {"eV": 0.07, "percent_on_the_guest": 8}, "lowest_empty_orbital": {"eV": 2.33, "percent_on_the_guest": 3}}}}, "DD-RSH-CAM": {"moments_and_shares": "Hirshfeld's and Voronoi's, in our DFT code", "nearest_atoms_of_the_replaced_atom_Å": {"As": [2.45, 2.45, 2.45, 2.45]}, "by_charge": {"0": {"nearest_atoms_Å": {"As": [2.51, 2.51, 2.54, 2.54]}, "guest_off_its_site_Å": 0.06, "largest_move_of_a_host_atom_Å": 0.12, "the_cell's_moment_μB": 4, "moment_on_the_guest_μB": 4.59, "highest_filled_orbital": {"eV": -0.18, "percent_on_the_guest": 2}, "lowest_empty_orbital": {"eV": 0.46, "percent_on_the_guest": 7}}, "-1": {"nearest_atoms_Å": {"As": [2.51, 2.51, 2.52, 2.52]}, "guest_off_its_site_Å": 0.06, "largest_move_of_a_host_atom_Å": 0.09, "the_cell's_moment_μB": 5, "moment_on_the_guest_μB": 4.65, "highest_filled_orbital": {"eV": 0.05, "percent_on_the_guest": 6}, "lowest_empty_orbital": {"eV": 2.4, "percent_on_the_guest": 2}}}}}, "structure": {"host": {"relaxed_in": "r²SCAN", "relaxed_by": "our DFT code", "cell": {"a": 5.668}, "sites": [["Ga", "4a", 0, 0, 0], ["As", "4c", 0.25, 0.25, 0.25]], "starting_structure": "a measured one from the Crystallography Open Database"}, "defect_in_r²SCAN": {"supercell_vectors_Å": [[-8.502, 0.0, 8.502], [0.0, 8.502, 8.502], [-8.502, 8.502, 0.0]], "the_16_nearest_atoms_from_the_guest_by_charge_Å": {"0": [["As", 1.4, 1.47, 1.4], ["As", 1.42, -1.42, -1.44], ["As", -1.41, 1.46, -1.41], ["As", -1.44, -1.42, 1.42], ["Ga", 2.83, -2.79, -0.01], ["Ga", -0.01, -2.79, 2.84], ["Ga", 2.82, 0.09, 2.82], ["Ga", -2.86, -2.79, -0.02], ["Ga", -2.83, 0.08, 2.81], ["Ga", 2.81, 0.08, -2.84], ["Ga", -0.01, -2.79, -2.86], ["Ga", -2.84, 0.09, -2.84], ["Ga", 2.81, 2.9, 0.0], ["Ga", 0.01, 2.9, 2.82], ["Ga", -2.83, 2.89, -0.03], ["Ga", -0.03, 2.9, -2.83]], "-1": [["As", -1.46, -1.38, 1.44], ["As", 1.44, -1.38, -1.46], ["As", 1.41, 1.49, 1.41], ["As", -1.41, 1.48, -1.41], ["Ga", -0.03, -2.77, 2.83], ["Ga", 2.83, -2.77, -0.03], ["Ga", 0.02, -2.77, -2.85], ["Ga", -2.85, -2.78, 0.02], ["Ga", 2.82, 0.1, 2.82], ["Ga", -2.83, 0.09, -2.83], ["Ga", -2.85, 0.04, 2.83], ["Ga", 2.83, 0.04, -2.84], ["Ga", 0.01, 2.89, 2.82], ["Ga", 2.82, 2.89, 0.01], ["Ga", -2.83, 2.88, -0.03], ["Ga", -0.03, 2.89, -2.83]]}}}, "notes": {"on all the methods": ["Charges from +4 to −4 were calculated, in a supercell of 54 atoms whose images lie 12.0 Å apart. There, at one mean-value k-point, away from Γ, VASP relaxed 58 defect structures with PBEsol, and then, with r²SCAN, the best at each charge that the defect held. A relaxation stops, often at its first step in the second functional, once it is predicted to gain under 4 meV more in the first or 8 meV in the second (16 after its first step), and that gain is counted. One that runs out of steps may have up to 50 meV left. The size correction (after Kumagai and Oba) uses a static permittivity of 13.6. Of the structures in PBEsol, 12 began from random distortions, at charges of +1, 0 and −1. Where PBEsol left other forms near the best there, the lowest few were relaxed in r²SCAN too. That stage found no clearly lower state that is counted.", "Only the nearest neighbours are listed, so longer bonds may be left out.", "Every value leaves out spin–orbit coupling, which in r²SCAN narrows the host's gap by 0.11 eV (11%).", "The host was relaxed with its symmetry kept. On a coarser k-mesh that both codes took, VASP's gap with the supercell's PAW files differs from our DFT code's in HSE06 by −0.016 eV (−1.2%), and in DD-RSH-CAM by −0.075 eV (−4.7%). The conduction-band bottom is set by our DFT code's gap, so depths below it from VASP's cells would change by as much against VASP's own.", "DD-RSH-CAM's share of exact exchange comes from the electronic permittivity in r²SCAN, and wasn't made self-consistent. Fitted to the screening in the random-phase approximation on r²SCAN's bands, its inverse range is 1.20 Å⁻¹.", "The search can still miss a lower structure. In 91 settled defects of a random sample, twelve further random starting structures at each charge that they held lowered the least energy at some Fermi level by over 0.1 eV in 11, in r²SCAN's first supercell. The median of those falls was 0.4 eV (17% of the gap), and the largest 1.9 eV. Counting unstable charges too, 27 of 424 states fell by over 0.1 eV. This record's values include no such further random structures.", "To scale any error here, 0.1 eV is 7.4% of this crystal's gap in HSE06. The tests and other runs of ours that the methods' notes cite mostly used earlier builds of the programs."], "on r²SCAN": ["Aligned by the mean electrostatic potential, HSE06's valence-band top lies 0.17 eV below r²SCAN's, and its conduction-band bottom 0.25 eV above r²SCAN's, whose gap is 0.93 eV with the supercell's settings. Unless it is said below, a deep level stays put while those edges move, so its depth changes by that edge's shift.", "With r²SCAN, VASP also relaxed the states that are stable or nearly so in a larger supercell, of 128 atoms whose images lie 16.0 Å apart, and corrected them likewise. That changed their energies by +0.01 eV at +1, +0.09 eV at 0 and −0.02 eV at −1. In that cell they and the perfect crystal were last relaxed with four k-points in place of one, which by itself changed their energies by up to 0.01 eV, except that a state with a trapped or a widely spread carrier kept one, and takes that change from a state without it. The results include those changes, while the structures and the relaxation that follows a capture are the first cell's. Any other charge takes the change of the nearest one that was repeated. Counting from the valence-band top, the first cell alone gave (0/−1) at 0.36 eV. A still larger cell might move (0/−1) by up to as much again, either way.", "At a charge of 0 the hole has a wide orbital made of the band's own states, so that hole's energy is counted from the valence-band top, and moves with it from r²SCAN to HSE06.", "At a charge of 0, with four unpaired electrons and 89% of the atoms' spin on one Mn, it has 4 As at 2.47 Å, where Ga had 4 As at 2.45 Å. At a charge of −1, with five unpaired electrons and 95% of the atoms' spin on one Mn, it has 4 As at 2.48 Å, where Ga had 4 As at 2.45 Å.", "The following capture's numbers are only for information, and aren't settled, since a carrier has a wide orbital, which so small a cell confines. At a charge of 0 the defect can capture an electron from the conduction-band bottom, which frees 1.11 eV. The atoms then move, by 1.2 amu^½ Å in mass-weighted distance, and give 0.10 eV to phonons, so the emission peaks at 1.01 eV. They relax too little within the cell for the phonons' energy to be told from noise, but by a classical estimate the band is 0.17 eV wide at half its height at 300 K. As it came, that energy is 27 meV, for a Huang–Rhys factor of 3.7, which is only for information. The two states' parabolas cross 2.6 eV up, which is the classical barrier to capture without light. Any error in HSE06's gap passes into these energies.", "Where Mn has a partly filled d or f shell, its levels are less sure, since r²SCAN misplaces such a shell. At a charge of +2 a state with four unpaired electrons lay lowest in PBEsol, but had some of its charge in a band. So the one that was kept, with two unpaired electrons, may be an excited state, and that charge more stable than it seems. At a charge of +1 the defect misses being stable only because an empty level with a wide orbital is taken to move with the valence-band top. If that level is really the defect's own, the defect may turn positive in the gap after all.", "With the Fermi level at the valence-band top, the formation energy is 1.04 eV at a charge of +1 and 3.84 eV at −2. By these runs those charges are never stable, and in a larger cell the defect may not keep them.", "No formation energy is given at a charge of +2, where the spin that lay lowest in PBEsol had some of its charge in a band, so that the one that was kept may be an excited state.", "With the Fermi level less than 0.07 eV below the conduction-band bottom its energy is below zero, so it would form until it had pushed the Fermi level back.", "The chemical potentials rest on energies at 0 K in r²SCAN, by our DFT code, of the elements, the host and any competing phases, each relaxed within its symmetry and searched for lower magnetic states in small cells. Those phases were picked from lists of known and predicted crystals by earlier calculations and learned potentials' estimates, so one may have been missed. Unmeasured cells that seem to be only the host with a little of the guest weren't counted.", "The formation energy depends only on the difference between the two chemical potentials, and other pairs may give the same."], "on HSE06": ["Our DFT code then relaxed the perfect cell and six of the defect's structures in HSE06, on the same lattice. The perfect cell's atoms hardly moved. The valence-band top is the perfect cell's highest level, moved by HSE06's step from its k-point to the true top, and the gap of 1.4 eV is HSE06's by our DFT code.", "A carrier is widely spread in the hybrid. In so small a cell such a hole's exchange with itself and the size correction tend to make its level too deep, and it may really be shallow.", "At each structure's end our DFT code searched for a lower electronic state, with the net spin free. The atoms were held in that search, so it can miss a state that is lower only once they have moved. For the states that count it found none more than 0.03 eV lower.", "With r²SCAN, VASP also relaxed the states that are stable or nearly so in a larger supercell, of 128 atoms whose images lie 16.0 Å apart, and corrected them likewise. That changed their energies by +0.01 eV at +1, +0.09 eV at 0 and −0.02 eV at −1. In that cell they and the perfect crystal were last relaxed with four k-points in place of one, which by itself changed their energies by up to 0.01 eV, except that a state with a trapped or a widely spread carrier kept one, and takes that change from a state without it. HSE06 wasn't run in that cell, and its energies at those charges are given the same changes. A still larger cell might move a level by up to as much again, either way. Any other charge takes the change of the nearest one that was repeated.", "As the Fermi level rises through the gap, the defect's charge goes from 0 to −1. (0/−1) lies 0.22 eV above the valence-band top and 1.14 eV below the conduction-band bottom. No positive state was found to be stable in the gap (though the crossing (+1/0) lies only 0.17 eV inside the valence band).", "Counting from the valence-band top, the study from r²SCAN's energies, in the same gap, has (0/−1) at 0.24 eV.", "At a charge of 0, with four unpaired electrons and 87% of the atoms' spin on one Mn, it has 4 As at 2.49 Å, where Ga had 4 As at 2.45 Å. At a charge of −1, with five unpaired electrons and 90% of the atoms' spin on one Mn, it has 4 As at 2.49 Å, where Ga had 4 As at 2.45 Å.", "In HSE06 some of the charge is in a band at a charge of +2 and −2, so those are left out.", "The defect's own relaxation in HSE06 gained 0.04 eV at +1, 0.02 eV at 0 and 0.01 eV at −1. At a charge of 0 a carrier has a wide orbital, which in so small a cell gains up to 0.11 eV too much by exchange with itself, so it may be bound that much less.", "The following capture's numbers are only for information, and aren't settled, since a carrier has a wide orbital, which so small a cell confines. At a charge of 0 the defect can capture an electron from the conduction-band bottom, which frees 1.14 eV. The atoms then move, by 1.2 amu^½ Å in mass-weighted distance, and give 0.10 eV to phonons, so the emission peaks at 1.04 eV. Of that relaxation, 0.03 eV is the correction for the cell's size, mostly for the ions' polarisation beyond it. The motion and its forces are only those within the cell. They relax too little within the cell for the phonons' energy to be told from noise, but by a classical estimate the band is 0.17 eV wide at half its height at 300 K. As it came, that energy is 27 meV, for a Huang–Rhys factor of 3.5, which is only for information. The two states' parabolas cross 2.8 eV up, which is the classical barrier to capture without light. Any error in HSE06's gap passes into these energies.", "Where Mn has a partly filled d or f shell, its levels are less sure, since its starting structures and spins come from semilocal functionals, and a hybrid too can misplace such a shell."], "on DD-RSH-CAM": ["Our DFT code then relaxed the perfect cell and six of the defect's structures in DD-RSH-CAM, on the same lattice. The perfect cell's atoms hardly moved. The valence-band top is the perfect cell's highest level, moved by DD-RSH-CAM's step from its k-point to the true top, and the gap of 1.6 eV is DD-RSH-CAM's by our DFT code. DD-RSH-CAM's share of exact exchange falls from 100% at short range to 9% at long range, which is the inverse of the crystal's electronic permittivity, and is half way between at 0.4 Å.", "A carrier is widely spread in the hybrid. In so small a cell such a hole's exchange with itself and the size correction tend to make its level too deep, and it may really be shallow.", "At each structure's end our DFT code searched for a lower electronic state, with the net spin free. The atoms were held in that search, so it can miss a state that is lower only once they have moved. At a charge of +2 it found a state 0.26 eV lower, with a net moment of 4.0 μB, which isn't counted, since a carrier is in a band or a wide orbital there, which gains too much by exchange with itself in so small a cell.", "With r²SCAN, VASP also relaxed the states that are stable or nearly so in a larger supercell, of 128 atoms whose images lie 16.0 Å apart, and corrected them likewise. That changed their energies by +0.01 eV at +1, +0.09 eV at 0 and −0.02 eV at −1. In that cell they and the perfect crystal were last relaxed with four k-points in place of one, which by itself changed their energies by up to 0.01 eV, except that a state with a trapped or a widely spread carrier kept one, and takes that change from a state without it. DD-RSH-CAM wasn't run in that cell, and its energies at those charges are given the same changes. A still larger cell might move a level by up to as much again, either way. Any other charge takes the change of the nearest one that was repeated.", "As the Fermi level rises through the gap, the defect's charge goes from 0 to −1. (0/−1) lies 0.23 eV above the valence-band top and 1.34 eV below the conduction-band bottom. No positive state was found to be stable in the gap (though the crossing (+1/0) lies only 0.14 eV inside the valence band).", "Counting from the valence-band top, the study from r²SCAN's energies, in HSE06's gap of 1.4 eV, has (0/−1) at 0.24 eV. That puts (0/−1) 1.11 eV below HSE06's conduction-band bottom.", "At a charge of 0, with four unpaired electrons and 87% of the atoms' spin on one Mn, it has 4 As at 2.51 to 2.54 Å, where Ga had 4 As at 2.45 Å. At a charge of −1, with five unpaired electrons and 93% of the atoms' spin on one Mn, it has 4 As at 2.52 Å, where Ga had 4 As at 2.45 Å.", "In DD-RSH-CAM some of the charge is in a band at a charge of −2, so that state is left out.", "The defect's own relaxation in DD-RSH-CAM gained 0.18 eV at +2, 0.14 eV at +1, 0.06 eV at 0 and 0.02 eV at −1. At a charge of 0 a carrier has a wide orbital, which in so small a cell gains up to 0.15 eV too much by exchange with itself, so it may be bound that much less.", "The following capture's numbers are only for information, and aren't settled, since a carrier has a wide orbital, which so small a cell confines. At a charge of 0 the defect can capture an electron from the conduction-band bottom, which frees 1.34 eV. The atoms then move, by 1.1 amu^½ Å in mass-weighted distance, and give 0.09 eV to phonons, so the emission peaks at 1.25 eV. Of that relaxation, 0.02 eV is the correction for the cell's size, mostly for the ions' polarisation beyond it. The motion and its forces are only those within the cell. They relax too little within the cell for the phonons' energy to be told from noise, but by a classical estimate the band is 0.16 eV wide at half its height at 300 K. As it came, that energy is 27 meV, for a Huang–Rhys factor of 3.3, which is only for information. The two states' parabolas cross 4.4 eV up, which is the classical barrier to capture without light. Any error in DD-RSH-CAM's gap passes into these energies.", "Where Mn has a partly filled d or f shell, its levels are less sure, since its starting structures and spins come from semilocal functionals, and a hybrid too can misplace such a shell."]}, "run_times": ["HSE06 single point, with a search for lower states, in our DFT code, 2 runs (54 atoms): 16 to 18 s each on one H200.", "HSE06 relaxation, with a search for lower states, in our DFT code (54 atoms): 11 s on one H100.", "HSE06 band edges of the host in our DFT code (2 atoms): 6 s on 16 vCPUs (AMD EPYC).", "HSE06 relaxation, with a search for lower states, in our DFT code, 6 runs (54 atoms): 17 to 34 s each on one H200.", "DD-RSH-CAM single point, with a search for lower states, in our DFT code (54 atoms): 31 s on one H100.", "DD-RSH-CAM relaxation, with a search for lower states, in our DFT code, 7 runs (54 atoms): 18 to 51 s each on one H200.", "DD-RSH-CAM band edges of the host in our DFT code (2 atoms): 7 s on 16 vCPUs (AMD EPYC).", "DD-RSH-CAM single point, with a search for lower states, in our DFT code (54 atoms): 30 s on one H200.", "HSE06 single point of a reference in our DFT code, 2 runs (4 to 29 atoms): 24 to 716 s each on 8 vCPUs (AMD EPYC).", "r²SCAN single point, with a search for lower states, in our DFT code, 3 runs (54 atoms): 48 to 98 s each on 8 vCPUs (AMD EPYC).", "r²SCAN single point of a reference in our DFT code, 2 runs (4 to 29 atoms): 5 to 75 s each on 8 vCPUs (AMD EPYC)."]}